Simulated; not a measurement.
{"formula": "Cs3MoS4", "space_group": "Pnma", "property": "relaxed structure and formation energy", "method": {"name": "r²SCAN+rVV10", "program": "dft"}, "notes": ["A learned potential took the relaxation's first steps, and DFT finished it. No distortion of lower symmetry was looked for, except any that an order of spins or orbitals brings, so the crystal may be unstable against one.", "The hull is built from a list of measured and predicted phases of these elements, in the same method. Most of those were relaxed by a learned potential and then loosely by DFT, which in a few left the potential's cell as it was.", "In our tests the cohesive energies of 22 transition metals missed by 0.4 eV per atom on average, and a compound carries its elements' errors in proportion.", "A label such as Cs1 counts that element's sites, in the structure's order.", "The formation energy is relative to bcc Cs, bcc Mo and orthorhombic S₈.", "r²SCAN+rVV10 can choose the wrong magnetic order, or give one to a crystal that really has none."], "caution": "Some of these results are doubtful; see the notes after them.", "structure": {"cell": {"a": 9.813, "b": 11.365, "c": 9.889}, "sites": [["Cs", "4c", 0.1513, 0.25, 0.085], ["Cs", "8d", 0.0424, 0.5391, 0.294], ["Mo", "4c", 0.2259, 0.25, 0.5185], ["S", "4c", 0.0157, 0.25, 0.4278], ["S", "4c", 0.212, 0.25, 0.7442], ["S", "8d", 0.1699, 0.5835, 0.9579]], "relaxed_in": "r²SCAN+rVV10", "before_relaxation": {"source": "a guess, made by putting other elements into another crystal's structure, and relaxing or resizing it with learned potentials", "space_group": "Pnma", "cell": {"a": 9.941, "b": 11.649, "c": 10.052}, "sites": [["Cs", "4c", 0.15, 0.25, 0.0849], ["Cs", "8d", 0.0466, 0.5406, 0.294], ["Mo", "4c", 0.2258, 0.25, 0.5175], ["S", "4c", 0.0185, 0.25, 0.4316], ["S", "4c", 0.2101, 0.25, 0.7388], ["S", "8d", 0.1664, 0.5916, 0.9541]]}}, "values": {"formation_energy_eV_per_atom": -1.249, "energy_above_hull_meV_per_atom": 0, "cohesive_energy_eV_per_atom": 3.83, "band_gap_eV": 0.2, "gap_is_direct": true, "least_direct_gap_eV": 0.2, "density_g_per_cm3": 3.75, "volume_Å3_per_atom": 34.47, "magnetic_order": "antiferromagnetic", "kind_of_order_is_decided_in_this_method": true, "net_moment_μB_per_formula_unit": 0.0, "dimensions_of_bonding": 3, "is_polar": false, "nearest_neighbours_Å": {"Mo–S": 2.23, "Cs–S": 3.42}, "neighbours": {"Cs1": "7 S at 3.42 to 4.00 Å [2 more S at 4.50 Å]", "Cs2": "7 S at 3.43 to 3.69 Å [1 more S at 4.43 Å]", "Mo": "4 S (2 at 2.23, 1 at 2.24 and 1 at 2.25 Å) [MoS₄ tetrahedron, angles 107 to 116°]", "S1": "1 Mo at 2.25 Å and 6 Cs at 3.55 to 3.69 Å", "S2": "1 Mo at 2.24 Å and 5 Cs (1 at 3.42, 2 at 3.43 and 2 at 3.48 Å)", "S3": "1 Mo at 2.23 Å and 5 Cs at 3.53 to 4.00 Å"}, "lowest_mixture_of_other_formulas": [{"formula": "Cs2MoS4", "space_group": "Pnma", "share_of_atoms": 0.583, "formation_energy_eV_per_atom": -1.189, "structure_is_from": "the Materials Project"}, {"formula": "Cs3MoS3", "space_group": "C2/m", "share_of_atoms": 0.292, "formation_energy_eV_per_atom": -1.204, "structure_is_by_analogy": true}, {"formula": "Cs2S", "space_group": "Pnma", "share_of_atoms": 0.125, "formation_energy_eV_per_atom": -1.279, "structure_is_from": "the Materials Project"}], "energy_above_that_mixture_meV_per_atom": -44}, "notes_on_the_results": {"notes": ["Learned potentials relaxed some other structures of this formula and put them higher, and DFT didn't calculate them. The nearest is in space group Pmn2_1, and is estimated to lie about 70 meV per atom higher.", "The relaxed crystal is itself among the listed phases, one built by analogy with a form of Cs₃NbS₄.", "The band gap is direct, at the zone-boundary point k = (0.5, 0, 0). The conduction bands are as low at Γ, to within 0.01 eV. Here k is in the reciprocal axes of the conventional cell.", "Calculated moments can open a gap as narrow as this crystal's in one that is really a metal, as r²SCAN's do in TaSe₂, though a real gap may also be wider."], "on_the_method": {"known_error": "On compounds with a large volume per atom in our tests, it missed measured formation enthalpies by 0.06 eV per atom and volumes by 1.7% on average. Its competing phases and elements may have used any of our builds. Put on one zero, their energies agreed within 0.13 meV per atom in nine of ten, but about one magnetic run in fifty ended in another state."}}, "run_times": {"relaxation_and_ground_state": ["The learned potential PET-MAD, first guess at the structure, which DFT may not use (32 atoms): 20 s on 4 vCPUs (AMD EPYC).", "r²SCAN+rVV10 single point, 17 runs: from 6 s (32 atoms, 36 k-points, light settings) to 2.7 min (64 atoms, 16 k-points, spin-polarised, light settings) on 16 vCPUs, summing to 15 min.", "r²SCAN+rVV10 relaxation (32 atoms, 36 k-points, spin-polarised, 6 steps): 1.9 min on 16 vCPUs (Intel Xeon).", "r²SCAN+rVV10 single point with band energies, 2 runs (32 atoms, 36 k-points, spin-polarised): 44 s (bands at 16 k-points) and 2.3 min (bands at 58 k-points) on 16 vCPUs.", "Together these used 5.3 vCPU-hours."]}}